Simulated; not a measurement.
{"formula": "RbTiO(PO4)", "space_group": "Pna2_1", "property": "relaxed structure and ground state", "method": {"name": "r²SCAN", "program": "VASP 6.6.1", "in_general": "The crystal is relaxed with density functional theory in VASP, a plane-wave PAW code, using r²SCAN, a meta-GGA functional, with spin. DFT starts from a learned potential's guess (PET-MAD or PET-OMat) where that lies near the starting structure, and from the starting structure too where the guess goes far. A few collinear magnetic orders are tried wherever a moment survives, and the relaxation keeps the starting symmetry unless such an order lowers it. All this is at 0 K, for perfectly ordered crystals, without zero-point energy, spin–orbit coupling, a Hubbard U or long-range dispersion forces. VASP gives the energies, forces and stresses, and our own optimiser moves the atoms and the cell, with the stress corrected for the finite cutoff."}, "values": {"volume_Å3_per_atom": 13.95, "density_g_per_cm3": 3.64, "formation_energy_eV_per_atom": -2.854, "cohesive_energy_eV_per_atom": 5.71, "band_gap_eV": 3.55, "least_direct_gap_eV": 3.55, "magnetic_order": "none"}, "structure": {"cell": {"a": 12.976, "b": 6.524, "c": 10.545}, "sites": [["Rb", "4a", 0.1063, 0.191, 0], ["Rb", "4a", 0.1164, 0.7831, 0.2484], ["Ti", "4a", 0.1287, 0.4986, 0.5674], ["Ti", "4a", 0.2466, 0.7624, 0.817], ["P", "4a", 0.0005, 0.3351, 0.3122], ["P", "4a", 0.18, 0.0029, 0.56], ["O", "4a", 0.0138, 0.4806, 0.4242], ["O", "4a", 0.0139, 0.5389, 0.6893], ["O", "4a", 0.0948, 0.8035, 0.8337], ["O", "4a", 0.0978, 0.2033, 0.2919], ["O", "4a", 0.1132, 0.192, 0.5884], ["O", "4a", 0.1142, 0.8136, 0.5299], ["O", "4a", 0.2209, 0.4588, 0.4305], ["O", "4a", 0.2226, 0.5511, 0.6836], ["O", "4a", 0.249, 0.4597, 0.1741], ["O", "4a", 0.2488, 0.5439, 0.9449]], "relaxed_in": "r²SCAN", "starting_structure": "a measured one from the Crystallography Open Database", "before_relaxation": {"space_group": "Pna2_1", "cell": {"a": 12.963, "b": 6.503, "c": 10.561}, "sites": [["Rb", "4a", 0.1055, 0.1921, 0], ["Rb", "4a", 0.115, 0.7835, 0.2488], ["Ti", "4a", 0.1271, 0.4997, 0.5745], ["Ti", "4a", 0.2483, 0.768, 0.8231], ["P", "4a", 0.0003, 0.3331, 0.3169], ["P", "4a", 0.1799, 0.0019, 0.5623], ["O", "4a", 0.0145, 0.4791, 0.4286], ["O", "4a", 0.0136, 0.5389, 0.6943], ["O", "4a", 0.0945, 0.8062, 0.8376], ["O", "4a", 0.0981, 0.2018, 0.2952], ["O", "4a", 0.1129, 0.1904, 0.5901], ["O", "4a", 0.1138, 0.8115, 0.5322], ["O", "4a", 0.222, 0.4607, 0.4315], ["O", "4a", 0.2226, 0.5451, 0.6845], ["O", "4a", 0.2479, 0.4579, 0.1743], ["O", "4a", 0.249, 0.5437, 0.9474]]}}, "measured": ["Measured at 293 K: a = 12.963 Å, b = 6.503 Å and c = 10.561 Å (Norberg et al., Acta Crystallographica B, 2003; COD 2103975). The relaxed volume is 0.3% larger. In the measured cell, the relaxed fractional coordinates put every atom within 0.06 Å of its measured place."], "notes_on_the_results": {"notes": ["Relaxed RbTiO(PO₄): space group Pna2_1, 64 atoms in the primitive cell, 13.95 Å³ per atom, 3.64 g/cm³", "Neighbours: Rb1 and Rb2 have 9 O at 2.77 to 3.43 Å [1 more O at 3.73 to 3.82 Å]. Ti1 and Ti2 have 6 O at 1.76 to 2.13 Å [TiO₆ octahedron, uneven bonds, angles 82 to 101°]. P1 and P2 have 4 O at 1.52 to 1.55 Å. O1, O2, O4, O6, O9 and O10 have 1 P at 1.52 to 1.55 Å, 1 Ti at 1.96 to 2.13 Å (P–O–Ti 132 to 135°) and 2 Rb at 2.77 to 3.20 Å. O3 and O5 have 1 P at 1.54 to 1.55 Å, 1 Ti at 2.00 to 2.02 Å (P–O–Ti 134 to 136°) and 1 Rb at 3.08 to 3.43 Å. O7 has 2 Ti at 1.80 and 1.89 Å (139° apart) and 2 Rb at 2.80 and 3.16 Å. O8 has 2 Ti at 1.76 and 1.99 Å (137° apart) and 2 Rb at 2.81 and 3.08 Å. The shortest Rb–P distance is 3.35 Å, Ti–Ti 3.46 Å, Rb–Ti 3.67 Å and Rb–Rb 3.74 Å.", "Formation energy: −2.854 eV per atom, from bcc Rb (space group Im-3m), ω-Ti (space group P6/mmm, lower in r²SCAN than its usual form), black P (space group Cmce; measured enthalpies start from red P or else from white P, which lies higher) and O₂ molecules.", "Magnetism: no moments survive from a start with parallel spins.", "Band gap (r²SCAN): 3.55 eV, direct, at the zone-boundary point k = (0, 0.5, 0.5). Here k is in the reciprocal axes of the conventional cell."]}, "run_times": {"this_calculation": ["The learned potential PET-MAD, first guess at the structure, which DFT may not use (64 atoms): 24 s on 4 vCPUs (Intel Xeon).", "VASP, r²SCAN single point, 2 runs (64 atoms): 18 min (8 k-points, spin-polarised, light settings) and 36 min (45 k-points) on 16 vCPUs (AMD EPYC).", "The learned potential PET-OMat, finite-difference Hessian to precondition DFT's relaxation (64 atoms): 23 s on 4 vCPUs (Intel Xeon).", "VASP, r²SCAN relaxation (64 atoms, 8 k-points, 2 steps): 26 min on 16 vCPUs (Intel Xeon).", "VASP, r²SCAN single point with band energies (64 atoms, 12 k-points, bands at 84 k-points): 3.1 h on 16 vCPUs (Intel Xeon).", "Together these used 71 vCPU-hours."]}}